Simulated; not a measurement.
{"formula": "AgCuAl2Te4", "space_group": "I-4", "property": "self-trapping of a carrier as a small polaron", "of": {"carrier": "electron"}, "method": {"name": "r²SCAN+rVV10 supercell at one k-point, searched from several distortions in PBEsol, with the carrier's self-interaction avoided by taking its energy from an orbital of the distorted, neutral cell and its forces from a run with a twentieth of it", "program": "VASP 6.6.1, with our DFT code for the permittivities", "known_error": "In 34 cases in oxides and halides, of which only three were free holes, it agreed with measurement on whether a carrier traps itself."}, "notes": ["A starting distortion around a single atom was calculated for Al and Cu, and for no other element.", "Only a few of the crystal's bonds and sites were distorted, so a trap elsewhere isn't ruled out.", "The values leave out spin–orbit coupling.", "The remaining notes are on the crystal's structure and ground state.", "r²SCAN+rVV10 puts Cu's and Ag's filled d levels too high, so such a compound's gap is typically 0.6 to 1.1 eV too narrow, and can close.", "With spin–orbit coupling a gap in r²SCAN+rVV10 is usually too narrow, so it needn't be nearer the real one than the gap without."], "values": {"trapping_energy_eV": 0.0}, "structure": {"cell": {"a": 6.16, "c": 12.05}, "sites": [["Ag", "2a", 0, 0, 0], ["Cu", "2c", 0, 0.5, 0.25], ["Al", "2b", 0, 0, 0.5], ["Al", "2d", 0, 0.5, 0.75], ["Te", "8g", 0.2372, 0.2445, 0.3692]], "relaxed_in": "r²SCAN+rVV10", "starting_structure": "a calculated one from the Open Quantum Materials Database"}, "ground_state": {"method": "r²SCAN+rVV10", "program": "our DFT code", "energy_above_hull_meV_per_atom": 7, "magnetic_order": "none"}, "notes_on_the_results": {"notes": ["The supercell has 48 atoms, and its images lie 11.5 Å apart. In that cell, at one mean-value k-point, away from Γ, VASP relaxed three starting distortions with PBEsol, in which none bound the electron, and then the likeliest of them with r²SCAN+rVV10. In r²SCAN+rVV10, at that k-point, the undistorted cell's lowest empty orbital is 49% on Te, 28% on Al and 20% on Cu, counting only what lies within spheres about the atoms, which would miss much of it if it is s-like.", "No self-trapped electron was found. From the likeliest starting structure it spread too far to count as localised in both functionals, even when the forces that it exerts on the atoms were artificially increased. So the trapping energy is given as 0. A large polaron, wider than the cell, isn't ruled out."]}, "run_times": {"this_property": ["Our DFT code, r²SCAN single point, 2 runs (8 atoms): 10 s (36 k-points) and 19 s (200 k-points) on 4 vCPUs (AMD EPYC).", "Our DFT code, r²SCAN single point with band energies, 2 runs (8 atoms, 36 k-points): 14 s (bands at 18 k-points) and 20 s (bands at 62 k-points) on 4 vCPUs (AMD EPYC).", "Our DFT code, r²SCAN DFPT Γ-point phonons, permittivity and Born charges with their ground state (8 atoms, 75 k-points, 6×6×6 k-mesh for the density and further k-points of its own for the field's response): 62 s on 16 vCPUs (AMD EPYC).", "pydefect, finite-size charge corrections, 2 runs: 3 s each on 4 vCPUs (AMD EPYC)."]}}